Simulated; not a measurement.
{"formula": "ScMgRh", "space_group": "I4mm", "property": "relaxed structure and formation energy", "method": {"name": "r²SCAN", "program": "dft", "known_error": "On alloys and other crystals with few anions or none in our tests, it missed measured formation enthalpies by 0.05 eV per atom and volumes by 1.5% on average. Its competing phases and elements may have used any of our builds. Put on one zero, their energies agreed within 0.13 meV per atom in nine of ten, but about one magnetic run in fifty ended in another state."}, "notes": ["A learned potential took the relaxation's first steps, and DFT finished it. No distortion of lower symmetry was looked for, except any that an order of spins or orbitals brings, so the crystal may be unstable against one.", "The hull is built from a list of measured and predicted phases of these elements, in the same method. Most of those were relaxed by a learned potential and then loosely by DFT, which in a few left the potential's cell as it was.", "In our tests the cohesive energies of 22 transition metals missed by 0.4 eV per atom on average, and a compound carries its elements' errors in proportion.", "The states at the Fermi level are averaged over about 0.1 eV.", "The formation energy is relative to hcp Sc (ferromagnetic in r²SCAN, unlike the real metal; the moments lower that metal by about 40 meV per Sc atom), hcp Mg and fcc Rh.", "Our list of phases has no other structure of this formula, so none was compared."], "values": {"formation_energy_eV_per_atom": -0.616, "energy_above_hull_meV_per_atom": 100, "cohesive_energy_eV_per_atom": 4.34, "band_gap_eV": 0.0, "states_at_fermi_level_per_eV_per_atom": 0.2, "unenhanced_sommerfeld_coefficient_mJ_per_K2_per_mol_of_atoms": 0.46, "density_g_per_cm3": 5.17, "volume_Å3_per_atom": 18.43, "magnetic_order": "none", "dimensions_of_bonding": 3, "is_polar": true, "nearest_neighbours_Å": {"Sc–Rh": 2.69, "Mg–Rh": 2.76}, "neighbours": {"Sc": "4 Rh at 2.69 Å, 5 Mg (1 at 3.01 and 4 at 3.27 Å) and 4 Sc at 3.21 Å", "Mg": "4 Rh at 2.76 Å, 5 Sc (1 at 3.01 and 4 at 3.27 Å) and 4 Mg at 3.21 Å", "Rh": "4 Sc at 2.69 Å and 4 Mg at 2.76 Å"}, "shortest_distances_of_other_pairs_Å": {"Rh–Rh": 3.21}, "lowest_mixture_of_other_formulas": [{"formula": "ScRh", "space_group": "Pm-3m", "share_of_atoms": 0.667, "formation_energy_eV_per_atom": -1.075, "structure_is_from": "the Materials Project"}, {"formula": "Mg", "share_of_atoms": 0.333}], "energy_above_that_mixture_meV_per_atom": 100}, "structure": {"cell": {"a": 3.211, "c": 10.728}, "sites": [["Sc", "2a", 0, 0, 0], ["Mg", "2a", 0, 0, 0.2805], ["Rh", "2a", 0, 0, 0.6339]], "relaxed_in": "r²SCAN", "before_relaxation": {"source": "a calculated one from the Alexandria database", "space_group": "I4mm", "cell": {"a": 3.24, "c": 10.644}, "sites": [["Sc", "2a", 0, 0, 0], ["Mg", "2a", 0, 0, 0.2833], ["Rh", "2a", 0, 0, 0.6346]]}}, "notes_on_the_results": {"notes": ["No lower state came from starting with parallel or opposed spins.", "It has no gap, as the valence and conduction bands overlap, by at least 0.32 eV."]}, "run_times": {"relaxation_and_ground_state": ["The learned potential PET-MAD, first guess at the structure, which DFT may not use (3 atoms): 8 s on 4 vCPUs (AMD EPYC).", "r²SCAN single point, 8 runs: from 6 s (3 atoms, 576 k-points, light settings) to 30 s (6 atoms, 288 k-points, spin-polarised, light settings) on 4 vCPUs (Intel Xeon), summing to 2.1 min.", "r²SCAN relaxation (3 atoms, 800 k-points, 6 steps): 22 s on 4 vCPUs (Intel Xeon).", "r²SCAN relaxation (3 atoms, 3,969 k-points, 6 steps): 18 s on 16 vCPUs (Intel Xeon).", "r²SCAN single point with band energies, 3 runs (3 atoms, 800 k-points): from 7 s (bands at 14 k-points) to 36 s (bands at 1,067 k-points) on 4 vCPUs (Intel Xeon), summing to 62 s.", "Together these used 19 vCPU-minutes."]}}